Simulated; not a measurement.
{"formula": "NaAgCrCl6", "space_group": "C2", "property": "effective masses", "method": {"name": "r²SCAN+U without spin–orbit coupling or phonons, as the bare bands' conductivity masses, averaged over each edge's carriers at 300 K", "program": "The DFT code and BoltzTraP2 26.3.1"}, "notes": ["A carrier's mass is the harmonic mean over directions.", "The distance to the next band is the least at one k-point, among the states within 0.1 eV of the edge.", "The moments are held in their order, which a real crystal may have lost at 300 K. Another order, even of nearly the same energy, can halve or double a heavy mass.", "Values are capped at 50 mₑ. A heavier mass is only rough, and the interpolation's noise can make it far too light.", "The magnetic cell is 4 times as large as the crystal's primitive cell. That folds the bands, so the next band can be the same one, brought from another wavevector.", "These masses can depend strongly on the U, and with the same U two codes differed by a quarter in one of our tests. Real carriers in such a crystal may hop as small polarons, which are left out.", "The remaining notes are on the crystal's structure and ground state.", "r²SCAN+U can choose the wrong magnetic order, or give one to a crystal that really has none."], "caution": "Some of these results are doubtful; see the notes after them.", "values": {"electron_mass_mₑ": 16, "electron_masses_by_direction_mₑ": {"along b": 5.6, "at 8° from the normal to the bc plane": "over 50", "at 8° from c": "over 50"}, "electron_density_of_states_mass_mₑ": 16, "effective_density_of_conduction_states_at_300_K_per_cm3": 1.5e+21, "distance_to_the_next_conduction_band_of_its_spin_eV": 0.0, "hole_mass_mₑ": 22, "hole_masses_by_direction_mₑ": {"at 7° from [10−1]": 14, "along b": 26, "at 12° from [101]": 36}, "hole_density_of_states_mass_mₑ": 11, "effective_density_of_valence_states_at_300_K_per_cm3": 8.8e+20, "distance_to_the_next_valence_band_of_its_spin_eV": 0.04}, "structure": {"cell": {"a": 6.636, "b": 10.758, "c": 6.085, "beta": 93.45}, "sites": [["Na", "2a", 0, 0, 0], ["Ag", "2b", 0, 0.6672, 0.5], ["Cr", "2b", 0, 0.3293, 0.5], ["Cl", "4c", 0.1357, 0.4918, 0.7333], ["Cl", "4c", 0.1494, 0.1853, 0.74], ["Cl", "4c", 0.2042, 0.8294, 0.7052]], "relaxed_in": "r²SCAN+U (U = 1 eV on Cr)", "starting_structure": "a calculated one from the Alexandria database"}, "ground_state": {"method": "r²SCAN+U", "program": "dft", "energy_above_hull_meV_per_atom": 32, "magnetic_order": "antiferromagnetic"}, "notes_on_the_results": {"notes": ["Electrons: 5.63 mₑ along b, 180 at 8° from the normal to the bc plane and 450 at 8° from c, with a harmonic mean of 16.2. Their density-of-states mass, with all bands and valleys, is 15.6 mₑ. At the edge's own wavevector, the next band of its spin lies 0.06 eV higher. Among the states within 0.1 eV of the edge, that vertical distance falls to zero.", "The gap of these bands, 0.51 eV, is well under HSE06's, 1.43, but HSE06 can overstate the gaps of such compounds, so either may be the nearer.", "The real crystal may be a metal, without these band edges.", "The remaining notes are on the crystal's structure and ground state.", "The crystal's relaxation began in space group P312 with 9 atoms in the primitive cell, and didn't keep that symmetry.", "Against the structure on which the magnetic orders were first compared, the lowest one's relaxation strains the crystal by up to 5.5% and shifts atoms by up to 0.15 Å.", "The crystal has moments on Ag, which has no U, and in our tests on such compounds the gap in r²SCAN+U was typically a third of HSE06's."], "on_the_method": {"known_error": "We have no test on magnets or on bands as narrow as its electrons' and holes', whose masses depend strongly on the functional and the U, and whose real carriers often hop as small polarons."}}, "run_times": {"this_property": ["r²SCAN+U single point with band energies, 8 runs (36 atoms, 192 k-points, spin-polarised): from 3.4 min (bands at 2 k-points) to 17 min (bands at 160 k-points) on 16 vCPUs (Intel Xeon), summing to 77 min.", "BoltzTraP2, band interpolation and Boltzmann transport (36 atoms, 16 bands, 301 irreducible k-points): 4 s on 4 vCPUs (AMD EPYC).", "Together these used 21 vCPU-hours."]}}